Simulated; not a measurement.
{"formula": "SrCuTeF", "space_group": "P4/nmm", "property": "point defect", "of": {"defect": "N on Te's site"}, "method": {"name": "r²SCAN supercell at one k-point, searched from several starting structures in PBEsol, corrected for its size, and set against HSE06's band edges", "program": "VASP 6.6.1, with our DFT code for the band edges and the permittivity, and pydefect 0.10.1 for the correction", "known_error": "Twenty-four acceptors' levels were 0.26 eV from measured ones on average, and mostly too deep; formation energies were 0.5 eV off for Schottky and Frenkel pairs, nearly all in halides, and a like calculation of neutral oxygen vacancies was 0.8 eV off."}, "notes": ["Charges from +1 to −1 were calculated, in a supercell of 48 atoms whose images lie 9.5 Å apart. There, at one mean-value k-point, away from Γ, VASP relaxed ten defect structures with PBEsol, and then, with r²SCAN, the best at each charge that the defect held. A relaxation stops, often at its first step in the second functional, once it is predicted to gain under 4 meV more in the first or 8 meV in the second, and that gain is counted. One that runs out of steps may have up to 50 meV left. The size correction (after Kumagai and Oba) uses a static permittivity of 12.1 to 13.1 by axis.", "F₂ and N₂ are taken as no richer than at 1000 K and 1 bar, and all else is at 0 K.", "The remaining notes are on the crystal's structure and ground state.", "r²SCAN puts Cu's and Ag's filled d levels too high, so such a compound's gap is typically 0.6 to 1.1 eV too narrow, and can close.", "With spin–orbit coupling a gap in r²SCAN is usually too narrow, so it needn't be nearer the real one than the gap without."], "caution": "Some of these results are doubtful; see the notes after them.", "structure": {"origin_choice": 2, "cell": {"a": 4.24, "c": 9.206}, "sites": [["Sr", "2c", 0.25, 0.25, 0.3542], ["Cu", "2a", 0.75, 0.25, 0], ["Te", "2c", 0.25, 0.25, 0.8262], ["F", "2b", 0.75, 0.25, 0.5]], "relaxed_in": "r²SCAN", "starting_structure": "a calculated one from the Materials Project"}, "values": {"host_band_gap_eV": 2.54, "stable_charges": [0, -1], "transition_levels": [{"charges": "0/-1", "above_valence_band_eV": 0.69, "below_conduction_band_eV": 1.85}], "formation_energy_with_fermi_level_at_valence_band_top_eV": {"+1": 4.06, "0": 3.92, "-1": 4.61}, "formation_energy_with_fermi_level_in_mid_gap_eV": 3.34, "growth_for_these_energies": {"favours_the_defect": "most", "chemical_potentials_from_elements_at_0_K_eV": {"N": -1.03, "Te": -0.22}, "in_equilibrium_with": ["the phases into which the crystal would decompose, in its place", "elemental Cu", "N₂ gas at 1000 K and 1 bar", "solid Cu₇Te₄ from OQMD"]}, "unpaired_electrons": {"0": 1, "-1": 0}}, "ground_state": {"method": "r²SCAN", "program": "our DFT code", "energy_above_hull_meV_per_atom": 11, "magnetic_order": "none"}, "notes_on_the_results": {"notes": ["Aligned by the mean electrostatic potential, HSE06's valence-band top lies 0.51 eV below r²SCAN's, and its conduction-band bottom 0.20 eV above r²SCAN's, whose gap is 1.84 eV with the supercell's settings. These values leave out spin–orbit coupling, which narrows the ground state's gap by 0.15 eV. Unless it is said below, a deep level stays put while those edges move, so its depth changes by that edge's shift.", "No positive state was found to be stable in the gap (though the crossing (+1/0) lies only 0.14 eV inside the valence band).", "At a charge of −1, it has 4 Cu at 1.94 to 2.06 Å and 4 Sr at 3.21 to 3.41 Å, where Te had 4 Cu at 2.66 Å and 4 Sr at 3.43 Å, and one Cu atom has moved 1.0 Å towards the defect's site. At a charge of 0, with one unpaired electron and 40% of the atoms' spin on one N, it has 4 Cu at 1.93 Å, where Te had 4 Cu at 2.66 Å and 4 Sr at 3.43 Å (of which 4 Sr are now 3.63 to 3.67 Å away), and lies 0.4 Å off the site.", "These energies put the crystal 11 meV per atom above its competing phases of other formulas, which is within the functional's error, so it is taken as level with them, which narrows the chemical potentials' range or fixes them.", "The following capture's numbers are only for information, and aren't settled, since its level may in truth be shallow. At a charge of 0 the defect can capture an electron from the conduction-band bottom, which frees 1.85 eV. The atoms then move, by 4.1 amu^½ Å in mass-weighted distance, and give 0.57 eV to phonons, so the emission peaks at 1.29 eV. Of that relaxation, 0.17 eV is the correction for the cell's size, mostly for the ions' polarisation beyond it. The motion and its forces are only those within the cell. By the forces that set off that motion, the phonons' mean energy is 23 meV, and so the Huang–Rhys factor is 25. That makes the band 0.27 eV wide at half its height in the cold, and 0.42 eV at 300 K. The two states' parabolas cross 0.73 eV up, which is the classical barrier to capture without light. Any error in HSE06's gap passes into these energies.", "At a charge of +1, where it isn't stable, the last carriers may be the band's own, which only so small a cell holds near the defect. The depth of the level (0/−1) is nearly all the valence-band top's move to HSE06's and the size correction, so it may in truth be shallow. Only the nearest neighbours are listed, so longer bonds may be left out. HSE06 often makes so wide a gap too narrow, by a few tenths of an eV or, in the widest, by over 2 eV, so levels may lie further from one edge or both than is given, and one just inside the true gap may be missed. The edges' error also passes into the formation energies of charged states, and of those with a shallow or localised carrier."]}, "run_times": {"this_property": ["Our DFT code, r²SCAN single point (8 atoms, 64 k-points): 6 s on 4 vCPUs (AMD EPYC).", "Our DFT code, HSE06 single point (8 atoms, 64 k-points): 17 s on 16 vCPUs (AMD EPYC).", "Our DFT code, r²SCAN single point with band energies (8 atoms, 128 k-points, bands at 4 k-points): 9 s on 4 vCPUs (AMD EPYC).", "Our DFT code, r²SCAN DFPT Γ-point phonons, permittivity and Born charges with their ground state (8 atoms, 100 k-points, further k-points of its own for the field's response): 28 s on 16 vCPUs (AMD EPYC).", "pydefect, finite-size charge corrections, 17 runs: 2 to 4 s each on 4 vCPUs (AMD EPYC), summing to 44 s.", "Its runs, timed or not, include those on the perfect crystal, and any on an element, but not those behind its hull of competing phases."]}}